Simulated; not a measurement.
{"material": "Ca₀.₅Pb₀.₅Zr₀.₂₅Ti₀.₇₅O₃/CaSnO₃ on NdScO₃(001)", "family": "junctions of perovskite oxides", "design": {"substrate": "NdScO3", "face": "001", "first": "Ca0.5Pb0.5Zr0.25Ti0.75O3", "second": "CaSnO3"}, "junction": "Ca₀.₅Pb₀.₅Zr₀.₂₅Ti₀.₇₅O₃/CaSnO₃ on NdScO₃(001)", "structure": "perovskite", "substrate": "NdScO₃", "face": "(001)", "method": {"program": "dft", "version": "0.2.0 for most permittivities and relaxations of superlattices", "settings": "PAW at 520 eV. Each layer is relaxed in r²SCAN as a strained bulk crystal. Its band edges are those of a dielectric-dependent hybrid, which is PBE0 with its share of exact exchange set once to the inverse of the layer's electronic permittivity in r²SCAN. r²SCAN adds the shifts from a finer k-mesh and from spin–orbit coupling. The potentials at the atoms of an r²SCAN superlattice line up the two layers, whose middles are held while the interfaces relax, and the barriers are the mean of its two interfaces'."}, "check_against_measurements": {"summary": "The barrier for holes was compared with five measured junctions (Schafranek et al., 2011; Treske et al., 2015; Baniecki et al., 2017; Kim et al., 2019; Hoffmann et al., 2026), which are too few for a verdict. Two of the five are photoemission values that their authors think 0.3 and 0.4 eV too small, and two more junctions were left out since laboratories disagree. Its mean error was 0.58 eV in a value, more than the measured values' mean size of 0.34 eV, and 0.43 eV in a change between two junctions, which beats predicting no change (0.73 eV) only through one of the five. Two barriers calculated as 1.1 eV were measured as 0.16 and 0.30 eV, and one calculated as −0.54 eV as 0.15 eV. HSE06, which hadn't been chosen beforehand, did better on the same five, with 0.37 eV in a value and 0.16 eV in a change. The barrier for electrons did worse than predicting no change, with a mean error of 1.2 eV on six junctions, whose values were derived from valence offsets and gaps, or from tunnelling fits that their authors call underestimates (Kim et al., 2017 and 2019; Cho et al., 2021). Alloys and the gaps are unchecked.", "properties": {"barrier for holes": {"bar": "missed, with too few cases, an error in a change of 0.43 eV, against a bar of 0.35 and 0.73 for predicting no change, and an error in a value of 0.58 eV, against a bar of 0.17", "least_change_taken_as_resolved": "0.75 eV"}}, "failed": {"barrier for electrons": "an error in a change of 0.83 eV, against a bar of 0.13 and 0.27 for predicting no change"}}, "warnings": "An alloy is one small ordered cell, the interfaces are undoped, and the atoms don't vibrate. Whether a layer could be grown, or would relax its strain, separate or take another structure, is untested. Each bulk layer keeps a centre of inversion, so a ferroelectric is calculated unpolarised. The superlattice's free planes can polarise. In five junctions with a titanate, barring their moves in the plane changed the r²SCAN line-up by up to 0.05 eV. Relaxed in the DFT code's r²SCAN, eleven alloys' lattice constants lay from 0.1% below to 0.8% above the interpolated ones, so an alloy's strains can be out by that much. Two B cations in equal amounts are in rock-salt order, whose gap may be far from a random alloy's. The layers share an AO plane at one interface and a BO₂ plane at the other, and the barriers are the mean of the two. Those planes leave no charge even where the cations' valences differ, so any electron gas is left out.", "definitions": "The barrier for electrons is the second layer's conduction edge less the first's, and that for holes is the first's valence edge less the second's. Of the four methods, the last is the result, and the only one that the check against measurements speaks of. The substrate only sets the lattice in the plane. Strain is positive under tension, against a lattice that in an alloy is interpolated linearly between calculated ones.", "barriers_from_the_first_layer_into_the_second_eV": {"r²SCAN": {"electrons": 0.332, "holes": 1.179}, "HSE06": {"electrons": 0.017, "holes": 1.548}, "dielectric-dependent hybrid": {"electrons": 0.292, "holes": 1.953}, "that hybrid with spin–orbit coupling": {"electrons": 0.312, "holes": 1.96}}, "calculated_alignment": "straddling (type I)", "layers": [{"material": "Ca₀.₅Pb₀.₅Zr₀.₂₅Ti₀.₇₅O₃", "is_an_ordered_model_of_an_alloy": true, "strains_along_the_cell_vectors_in_the_plane_percent": [2.36, 2.36], "principal_strains_in_the_plane_percent": [2.36, 2.36], "strain_along_the_growth_percent": -1.55, "mean_bonds_A": {"Zr–O": 2.093, "Ti–O": 1.993}, "mean_B_O_B_angles_degrees": {"in the plane": 160.7, "across the plane": 156.0}, "electronic_permittivity_r2scan": 6.15, "share_of_exact_exchange": 0.163, "orbitals_of_the_edges_r2scan": {"valence": {"O 2p": 0.741, "Pb 6s": 0.247, "Pb 6p": 0.009}, "conduction": {"O 2p": 0.016, "Ti 3d": 0.98}}, "gap_eV": {"r²SCAN": 1.558, "HSE06": 2.393, "dielectric-dependent hybrid": 2.445, "that hybrid with spin–orbit coupling": 2.421}, "structure_before_relaxing_A": {"symbols": ["O", "O", "O", "O", "O", "O", "O", "O", "O", "O", "O", "O", "Zr", "Ti", "Ti", "Ti", "Ca", "Pb", "Ca", "Pb"], "cell": [[5.683, 0.0, 0.0], [0.0, 5.683, 0.0], [0.0, 0.0, 7.741909]], "positions": [[1.278675, 1.562825, -0.193565], [4.120175, 1.278675, 0.193565], [1.562825, 4.404325, -0.193565], [4.404325, 4.120175, 0.193565], [0.284124, 0.0, 1.935477], [2.557376, 2.8415, 1.935477], [1.278675, 1.562825, 4.06452], [4.120175, 1.278675, 3.677389], [1.562825, 4.404325, 4.06452], [4.404325, 4.120175, 3.677389], [-0.284124, 0.0, 5.806432], [3.125624, 2.8415, 5.806432], [0.0, 0.0, 0.0], [2.8415, 2.8415, 0.0], [0.0, 0.0, 3.870954], [2.8415, 2.8415, 3.870954], [2.8415, 0.0, 1.935477], [0.0, 2.8415, 1.935477], [2.8415, 0.0, 5.806432], [0.0, 2.8415, 5.806432]]}, "structure_after_relaxing_A": {"symbols": ["O", "O", "O", "O", "O", "O", "O", "O", "O", "O", "O", "O", "Zr", "Ti", "Ti", "Ti", "Ca", "Pb", "Ca", "Pb"], "cell": [[5.683, 0.0, 0.0], [0.0, 5.683, 0.0], [0.015218, -0.02187, 7.729191]], "positions": [[1.374735, 1.553431, 7.451036], [4.035963, 1.283389, 0.332739], [1.662255, 4.37774, 7.396452], [4.323483, 4.107698, 0.278155], [0.469394, -0.040038, 2.012338], [2.518012, 2.974824, 1.95485], [1.374487, 1.463981, 4.119966], [4.152294, 1.297264, 3.544586], [1.545924, 4.363865, 4.184604], [4.323731, 4.197149, 3.609225], [5.228824, 0.018167, 5.716853], [3.180205, 2.686306, 5.774341], [-0.0, -0.0, 0.0], [2.8415, 2.8415, 0.0], [0.007609, -0.010935, 3.864595], [2.849109, 2.830565, 3.864595], [2.867568, -0.190189, 1.989059], [-0.101961, 2.768373, 1.986831], [2.83065, 0.168319, 5.740132], [0.117179, 2.892757, 5.74236]]}}, {"material": "CaSnO₃", "is_an_ordered_model_of_an_alloy": false, "strains_along_the_cell_vectors_in_the_plane_percent": [1.61, 1.61], "principal_strains_in_the_plane_percent": [1.61, 1.61], "strain_along_the_growth_percent": -1.16, "mean_bonds_A": {"Sn–O": 2.076}, "mean_B_O_B_angles_degrees": {"in the plane": 148.6, "across the plane": 144.2}, "electronic_permittivity_r2scan": 3.98, "share_of_exact_exchange": 0.251, "orbitals_of_the_edges_r2scan": {"valence": {"O 2p": 0.991, "Sn 4d": 0.006}, "conduction": {"O 2s": 0.236, "O 2p": 0.239, "Sn 5s": 0.381, "Ca 3s": 0.006, "Ca 4s": 0.137}}, "gap_eV": {"r²SCAN": 3.069, "HSE06": 3.958, "dielectric-dependent hybrid": 4.69, "that hybrid with spin–orbit coupling": 4.693}, "structure_before_relaxing_A": {"symbols": ["O", "O", "O", "O", "O", "O", "O", "O", "O", "O", "O", "O", "Sn", "Sn", "Sn", "Sn", "Ca", "Ca", "Ca", "Ca"], "cell": [[5.683, 0.0, 0.0], [0.0, 5.683, 0.0], [0.0, 0.0, 7.833609]], "positions": [[1.278675, 1.562825, -0.195857], [4.120175, 1.278675, 0.195857], [1.562825, 4.404325, -0.195857], [4.404325, 4.120175, 0.195857], [0.284125, 0.0, 1.958402], [2.557375, 2.8415, 1.958402], [1.278675, 1.562825, 4.112662], [4.120175, 1.278675, 3.720947], [1.562825, 4.404325, 4.112662], [4.404325, 4.120175, 3.720947], [-0.284125, 0.0, 5.875207], [3.125625, 2.8415, 5.875207], [0.0, 0.0, 0.0], [2.8415, 2.8415, 0.0], [0.0, 0.0, 3.916804], [2.8415, 2.8415, 3.916804], [2.8415, 0.0, 1.958402], [0.0, 2.8415, 1.958402], [2.8415, 0.0, 5.875207], [0.0, 2.8415, 5.875207]]}, "structure_after_relaxing_A": {"symbols": ["O", "O", "O", "O", "O", "O", "O", "O", "O", "O", "O", "O", "Sn", "Sn", "Sn", "Sn", "Ca", "Ca", "Ca", "Ca"], "cell": [[5.683, 0.0, 0.0], [0.0, 5.683, 0.0], [0.0, 0.0, 7.817549]], "positions": [[1.146789, 1.685849, 7.40075], [3.988289, 1.155651, 0.4168], [1.694711, 4.527349, 7.40075], [4.536211, 3.997151, 0.4168], [0.590852, 0.222163, 1.954387], [2.250648, 3.063663, 1.954387], [1.146789, 1.685849, 4.325575], [3.988289, 1.155651, 3.491975], [1.694711, 4.527349, 4.325575], [4.536211, 3.997151, 3.491975], [5.092148, -0.222163, 5.863162], [3.432352, 2.619337, 5.863162], [0.0, -0.0, -0.0], [2.8415, 2.8415, -0.0], [0.0, -0.0, 3.908775], [2.8415, 2.8415, 3.908775], [2.903618, -0.272149, 1.954387], [-0.062118, 2.569351, 1.954387], [2.779382, 0.272149, 5.863162], [0.062118, 3.113649, 5.863162]]}}], "superlattice": {"thicknesses_A": {"Ca₀.₅Pb₀.₅Zr₀.₂₅Ti₀.₇₅O₃": 21.3, "CaSnO₃": 25.4}, "atoms_held": [1, 3, 6, 8, 11, 14, 17, 20, 23, 26, 29, 31, 34, 36, 39, 42, 45, 48, 51, 53, 56, 59, 63, 66, 70, 73, 76, 79, 82, 85, 89, 92, 95, 98, 102, 105, 108, 111, 115, 118], "structure_before_relaxing_A": {"symbols": ["O", "O", "O", "O", "O", "O", "O", "O", "O", "O", "O", "O", "O", "O", "O", "O", "O", "O", "O", "O", "O", "O", "O", "O", "O", "O", "O", "O", "O", "O", "O", "O", "O", "Zr", "Zr", "Zr", "Ti", "Ti", "Ti", "Ti", "Ti", "Ti", "Ti", "Ti", "Ca", "Ca", "Ca", "Pb", "Pb", "Pb", "Ca", "Ca", "Pb", "Pb", "Pb", "O", "O", "O", "O", "O", "O", "O", "O", "O", "O", "O", "O", "O", "O", "O", "O", "O", "O", "O", "O", "O", "O", "O", "O", "O", "O", "O", "O", "O", "O", "O", "O", "O", "O", "O", "O", "O", "O", "O", "Sn", "Sn", "Sn", "Sn", "Sn", "Sn", "Sn", "Sn", "Sn", "Sn", "Sn", "Sn", "Sn", "Ca", "Ca", "Ca", "Ca", "Ca", "Ca", "Ca", "Ca", "Ca", "Ca", "Ca", "Ca", "Ca"], "cell": [[5.683, 0.0, 0.0], [0.0, 5.683, 0.0], [0.04185, -0.060142, 46.66231]], "positions": [[1.401367, 1.515159, 46.384155], [1.374735, 1.553431, 7.451036], [1.389953, 1.531561, 15.180227], [4.051181, 1.261519, 8.06193], [4.066399, 1.239649, 15.791121], [1.688887, 4.339468, 46.329571], [1.662255, 4.37774, 7.396452], [1.677473, 4.35587, 15.125643], [4.338701, 4.085828, 8.007346], [4.353919, 4.063958, 15.736537], [0.469394, 5.642962, 2.012338], [0.484612, 5.621092, 9.741529], [0.49983, 5.599222, 17.47072], [2.518012, 2.974824, 1.95485], [2.53323, 2.952954, 9.684041], [2.548448, 2.931084, 17.413232], [1.374487, 1.463981, 4.119966], [1.389705, 1.442111, 11.849157], [1.404923, 1.420241, 19.578348], [4.152294, 1.297264, 3.544586], [4.167512, 1.275394, 11.273777], [4.18273, 1.253524, 19.002968], [1.545924, 4.363865, 4.184604], [1.561142, 4.341995, 11.913795], [1.57636, 4.320125, 19.642986], [4.323731, 4.197149, 3.609225], [4.338949, 4.175279, 11.338416], [4.354167, 4.153409, 19.067607], [5.228824, 0.018167, 5.716853], [5.244042, -0.003703, 13.446044], [3.180205, 2.686306, 5.774341], [3.195423, 2.664436, 13.503532], [3.210641, 2.642566, 21.232723], [0.0, 0.0, 0.0], [0.015218, 5.66113, 7.729191], [0.030436, 5.63926, 15.458382], [2.856718, 2.81963, 7.729191], [2.871936, 2.79776, 15.458382], [0.007609, 5.672065, 3.864595], [0.022827, 5.650195, 11.593786], [0.038045, 5.628325, 19.322977], [2.849109, 2.830565, 3.864595], [2.864327, 2.808695, 11.593786], [2.879545, 2.786825, 19.322977], [2.867568, 5.492811, 1.989059], [2.882786, 5.470941, 9.71825], [2.898004, 5.449071, 17.447441], [5.581039, 2.768373, 1.986831], [5.596257, 2.746503, 9.716022], [5.611475, 2.724633, 17.445213], [2.83065, 0.168319, 5.740132], [2.845868, 0.146449, 13.469323], [0.117179, 2.892757, 5.74236], [0.132397, 2.870887, 13.471551], [0.147615, 2.849017, 21.200742], [1.188639, 1.625706, 22.792863], [1.188639, 1.625706, 30.610412], [1.188639, 1.625706, 38.427961], [4.030138, 1.095508, 23.626462], [4.030138, 1.095508, 31.444011], [4.030138, 1.095508, 39.26156], [3.988289, 1.155651, 0.4168], [1.73656, 4.467206, 22.792863], [1.736561, 4.467206, 30.610412], [1.73656, 4.467206, 38.427961], [4.57806, 3.937008, 23.626462], [4.57806, 3.937008, 31.444011], [4.57806, 3.937008, 39.26156], [4.536211, 3.997151, 0.4168], [0.632702, 0.16202, 25.164049], [0.632702, 0.16202, 32.981598], [0.632701, 0.16202, 40.799147], [2.292498, 3.00352, 25.164049], [2.292498, 3.00352, 32.981598], [2.292498, 3.00352, 40.799147], [1.188639, 1.625706, 27.535237], [1.188639, 1.625706, 35.352786], [1.188638, 1.625706, 43.170335], [4.030138, 1.095508, 26.701637], [4.030138, 1.095508, 34.519186], [4.030138, 1.095508, 42.336735], [1.73656, 4.467206, 27.535237], [1.73656, 4.467206, 35.352786], [1.736561, 4.467207, 43.170335], [4.57806, 3.937008, 26.701637], [4.57806, 3.937008, 34.519186], [4.57806, 3.937008, 42.336735], [5.133998, 5.400694, 21.255275], [5.133998, 5.400694, 29.072824], [5.133998, 5.400695, 36.890373], [5.133998, 5.400695, 44.707922], [3.474202, 2.559194, 29.072824], [3.474201, 2.559194, 36.890373], [3.474201, 2.559194, 44.707922], [0.04185, 5.622857, 23.209662], [0.04185, 5.622858, 31.027211], [0.04185, 5.622858, 38.84476], [2.883349, 2.781358, 23.209662], [2.88335, 2.781358, 31.027211], [2.883349, 2.781357, 38.84476], [2.8415, 2.8415, -0.0], [0.04185, 5.622858, 27.118437], [0.04185, 5.622858, 34.935986], [0.04185, 5.622858, 42.753535], [2.883349, 2.781358, 27.118437], [2.88335, 2.781358, 34.935986], [2.88335, 2.781358, 42.753535], [2.945468, 5.350708, 25.164049], [2.945467, 5.350708, 32.981598], [2.945467, 5.350708, 40.799147], [5.662732, 2.509208, 25.164049], [5.662732, 2.509208, 32.981598], [5.662732, 2.509208, 40.799147], [2.821231, 0.212006, 21.255275], [2.821231, 0.212006, 29.072824], [2.821231, 0.212006, 36.890373], [2.821231, 0.212006, 44.707922], [0.103968, 3.053506, 29.072824], [0.103968, 3.053506, 36.890373], [0.103968, 3.053506, 44.707922]]}, "structure_after_relaxing_A": {"symbols": ["O", "O", "O", "O", "O", "O", "O", "O", "O", "O", "O", "O", "O", "O", "O", "O", "O", "O", "O", "O", "O", "O", "O", "O", "O", "O", "O", "O", "O", "O", "O", "O", "O", "Zr", "Zr", "Zr", "Ti", "Ti", "Ti", "Ti", "Ti", "Ti", "Ti", "Ti", "Ca", "Ca", "Ca", "Pb", "Pb", "Pb", "Ca", "Ca", "Pb", "Pb", "Pb", "O", "O", "O", "O", "O", "O", "O", "O", "O", "O", "O", "O", "O", "O", "O", "O", "O", "O", "O", "O", "O", "O", "O", "O", "O", "O", "O", "O", "O", "O", "O", "O", "O", "O", "O", "O", "O", "O", "O", "Sn", "Sn", "Sn", "Sn", "Sn", "Sn", "Sn", "Sn", "Sn", "Sn", "Sn", "Sn", "Sn", "Ca", "Ca", "Ca", "Ca", "Ca", "Ca", "Ca", "Ca", "Ca", "Ca", "Ca", "Ca", "Ca"], "cell": [[5.683, 0.0, 0.0], [0.0, 5.683, 0.0], [0.04185, -0.060142, 46.66231]], "positions": [[1.196953, 1.617369, 46.248485], [1.374735, 1.553431, 7.451036], [1.39865, 1.507965, 15.192015], [4.051181, 1.261519, 8.06193], [4.056107, 1.2236, 15.768645], [1.689421, 4.426407, 46.254025], [1.662255, 4.37774, 7.396452], [1.664138, 4.336039, 15.125425], [4.338701, 4.085828, 8.007346], [4.351223, 4.057668, 15.715238], [0.439274, 5.513452, 2.012978], [0.484612, 5.621092, 9.741529], [0.472379, 5.474378, 17.480884], [2.498141, 3.005967, 1.997806], [2.53323, 2.952954, 9.684041], [2.552191, 2.89042, 17.398086], [1.353242, 1.414973, 4.114254], [1.389705, 1.442111, 11.849157], [1.349402, 1.391317, 19.543933], [4.1568, 1.224487, 3.586191], [4.167512, 1.275394, 11.273777], [4.188207, 1.165099, 19.009896], [1.63388, 4.331717, 4.23412], [1.561142, 4.341995, 11.913795], [1.662235, 4.304378, 19.633517], [4.331174, 4.138158, 3.652964], [4.338949, 4.175279, 11.338416], [4.34466, 4.095691, 19.066028], [5.235991, -0.064752, 5.72255], [5.244042, -0.003703, 13.446044], [3.198878, 2.648249, 5.795519], [3.195423, 2.664436, 13.503532], [3.253948, 2.574023, 21.195969], [-0.047668, 0.054235, -0.027877], [0.015218, 5.66113, 7.729191], [0.011055, 5.68183, 15.465962], [2.856718, 2.81963, 7.729191], [2.867922, 2.828766, 15.450748], [-0.041483, 5.851763, 3.864388], [0.022827, 5.650195, 11.593786], [-0.01312, 5.798876, 19.333962], [2.860855, 2.976781, 3.912079], [2.864327, 2.808695, 11.593786], [2.862639, 2.954633, 19.310357], [2.808588, 5.553749, 2.087255], [2.882786, 5.470941, 9.71825], [2.855264, 5.578526, 17.422821], [5.654914, 2.941617, 2.000051], [5.596257, 2.746503, 9.716022], [5.644924, 2.878691, 17.426166], [2.827706, 0.231481, 5.772424], [2.845868, 0.146449, 13.469323], [0.102567, 2.990383, 5.762226], [0.132397, 2.870887, 13.471551], [0.085037, 2.947042, 21.211615], [1.23459, 1.610217, 22.890447], [1.188639, 1.625706, 30.610412], [1.187289, 1.6233, 38.416477], [4.082628, 1.132047, 23.611499], [4.030138, 1.095508, 31.444011], [4.028092, 1.092089, 39.244945], [3.874728, 1.083838, 0.346623], [1.803066, 4.519671, 22.811326], [1.736561, 4.467206, 30.610412], [1.734199, 4.464017, 38.416176], [4.590451, 3.954367, 23.608167], [4.57806, 3.937008, 31.444011], [4.574102, 3.936516, 39.251629], [4.498382, 3.978334, 0.230004], [0.635788, 0.144561, 25.176002], [0.632702, 0.16202, 32.981598], [0.643284, 0.159834, 40.775277], [2.312533, 3.020653, 25.165276], [2.292498, 3.00352, 32.981598], [2.279128, 3.004181, 40.780965], [1.19167, 1.630741, 27.526337], [1.188639, 1.625706, 35.352786], [1.184057, 1.616108, 43.150215], [4.036411, 1.100411, 26.696152], [4.030138, 1.095508, 34.519186], [4.030407, 1.09423, 42.283456], [1.738134, 4.466133, 27.548619], [1.73656, 4.467206, 35.352786], [1.724042, 4.451909, 43.159894], [4.586354, 3.937526, 26.701083], [4.57806, 3.937008, 34.519186], [4.572166, 3.927738, 42.311723], [5.250992, 5.577321, 21.220637], [5.132775, 5.402644, 29.074468], [5.133998, 5.400695, 36.890373], [5.147927, 5.434327, 44.651604], [3.478188, 2.558275, 29.073842], [3.474201, 2.559194, 36.890373], [3.468742, 2.532132, 44.668071], [0.072678, 5.615928, 23.216507], [0.04185, 5.622858, 31.027211], [0.041596, 5.620881, 38.832873], [2.898899, 2.790432, 23.212636], [2.88335, 2.781358, 31.027211], [2.879458, 2.778282, 38.835913], [2.827921, 2.840157, -0.037377], [0.045185, 5.621585, 27.124276], [0.04185, 5.622858, 34.935986], [0.036074, 5.61997, 42.711486], [2.891485, 2.7895, 27.120128], [2.88335, 2.781358, 34.935986], [2.876649, 2.766127, 42.726846], [2.953608, 5.374691, 25.141139], [2.945467, 5.350708, 32.981598], [2.947004, 5.341001, 40.774679], [5.679584, 2.502012, 25.172979], [5.662732, 2.509208, 32.981598], [5.654296, 2.504463, 40.77935], [2.848561, 0.200926, 21.137905], [2.822301, 0.214449, 29.075256], [2.821231, 0.212006, 36.890373], [2.817689, 0.183516, 44.699857], [0.109037, 3.054192, 29.072185], [0.103968, 3.053506, 36.890373], [0.093588, 3.072466, 44.660719]]}}, "run_times": ["r²SCAN relaxation of a strained layer in the DFT code, 4 runs (20 atoms): 38 to 114 s each on 16 vCPUs (AMD EPYC, Intel Xeon).", "r²SCAN bands and permittivity of a strained layer in the DFT code, 2 runs (20 atoms): 162 to 170 s each on 16 vCPUs (AMD EPYC, Intel Xeon).", "r²SCAN, HSE06, dielectric-dependent hybrid and spin–orbit levels of a strained layer in the DFT code, 2 runs (20 atoms): 210 to 285 s each on 16 vCPUs (AMD EPYC, Intel Xeon).", "r²SCAN relaxation of the superlattice (120 atoms): 211 s on 16 vCPUs (AMD EPYC)."]}